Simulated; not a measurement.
{"formula": "YCo2GeP", "space_group": "I4mm", "property": "Bader charges", "method": {"name": "r²SCAN, with Bader's analysis of the density", "program": "our DFT code", "known_error": "In our tests on over 100 crystals, our DFT code's and VASP's mean charges of an element differed by 0.01 e in the median, and by about 0.3 e at most, in perchlorates, where our DFT code's match a calculation with all the electrons."}, "notes": ["A Bader charge is not an oxidation state: in a salt it's usually smaller, and in an alloy it also counts how the atoms share the space.", "Our own script averages the atoms' charges, and gives any maximum of the density on a bond between two like atoms of a non-metal or metalloid to those atoms.", "Electrons between the atoms, as in an electride, count as an atom's unless the density has a maximum there.", "The remaining notes are on the crystal's structure and ground state.", "r²SCAN can give a metal moments that are too large, or that the real one lacks, and can choose the wrong order."], "structure": {"cell": {"a": 3.923, "c": 9.569}, "sites": [["Y", "2a", 0, 0, 0], ["Co", "4b", 0, 0.5, 0.2396], ["Ge", "2a", 0, 0, 0.3702], ["P", "2a", 0, 0, 0.6334]], "relaxed_in": "r²SCAN", "starting_structure": "a calculated one from the Open Quantum Materials Database"}, "values": {"mean_charges_e": {"Y": 1.73, "Co": -0.17, "Ge": -0.46, "P": -0.93}, "mean_basin_volumes_Å3": {"Y": 14.4, "Co": 12.5, "Ge": 17.2, "P": 17.1}}, "ground_state": {"method": "r²SCAN", "program": "our DFT code", "energy_above_hull_meV_per_atom": 0, "magnetic_order": "ferromagnetic"}, "run_times": {"this_property": ["Our DFT code, r²SCAN single point with Bader charges (5 atoms, 1,200 k-points, spin-polarised): 74 s on 4 vCPUs (AMD EPYC)."]}}